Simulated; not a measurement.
{"formula": "Ca2Pd3Ge2", "space_group": "C2/m", "property": "orbital make-up of the electronic states", "method": {"name": "r²SCAN, with Löwdin's projections of the states", "program": "our DFT code", "known_error": "In our tests on 61 crystals, our DFT code and VASP agreed within 0.05 eV on a centre and 1 point on a share nine times in ten, but another choice of orbitals often changes a share by 10 to 60% of itself, and typically moves a centre by 0.1 eV, or by 0.3 for an early metal's d and 0.7 for a metal's p."}, "notes": ["Our DFT code projects the states on free atoms' orbitals, made orthogonal by Löwdin's method, and our own script averages over energy, so counts and shares are approximate.", "A shell's centre is the mean energy of the middle 80% of its filled states, over all its element's atoms, and its marks are the means around their 10% and 90% points. Its count includes its share of the bonds, so a formally empty shell has one too.", "Energies are from the Fermi level, and states are counted down to −12 eV, or −17 for Ge 4s and Ge 4p. A shell may have gaps between its marks, so its centre is a mean and needn't be a level. Weight in a distant band can pull a mark far out, and the centre too.", "Densities of states are of both spins, and are converged to about 5%, except beside narrow peaks and in dips. Those at the Fermi level are averaged over about 0.1 eV, so beside a steep edge they take in its tail.", "The rest of the states lies in shells that aren't named, such as most elements' outer s, or in no orbital, as between the atoms. Most metals' empty p shells aren't projected on, so their neighbours' counts and shares take in part of that weight.", "The empty d shell of Ca is projected on for the shares, and not for the counts.", "The d shell of Ca is wide enough to take in part of the neighbours' states, so its weight at the Fermi level can be too high."], "structure": {"cell": {"a": 10.741, "b": 3.922, "c": 7.097, "beta": 113.45}, "sites": [["Ca", "4i", 0.3745, 0, 0.2345], ["Pd", "2a", 0, 0, 0], ["Pd", "4i", 0.1399, 0, 0.4287], ["Ge", "4i", 0.3465, 0, 0.7775]], "relaxed_in": "r²SCAN", "starting_structure": "a calculated one from the Alexandria database"}, "values": {"filled_shells": {"Pd 4d": {"electrons_per_atom": 9.4, "centre_eV": -3.23, "lower_mark_eV": -4.7, "upper_mark_eV": -1.8}, "Ge 4s": {"electrons_per_atom": 1.6, "centre_eV": -8.77, "lower_mark_eV": -10.0, "upper_mark_eV": -2.5}, "Ge 4p": {"electrons_per_atom": 3.3, "centre_eV": -2.98, "lower_mark_eV": -5.2, "upper_mark_eV": -0.5}}, "states_at_the_fermi_level_per_eV_per_atom": 0.26, "mean_states_per_eV_per_atom_in_ranges_from_the_fermi_level": {"−1.5 to 0 eV": 0.45, "−0.3 to 0 eV": 0.33, "0 to 0.3 eV": 0.29, "0 to 1.5 eV": 0.42}, "shares_at_the_fermi_level_percent": {"Ge 4p": 41, "Pd 4d": 27, "Ca 3d": 18, "Ge 4s": 2, "the rest": 12}, "states_at_the_fermi_level_per_eV_per_atom_of_its_element": {"Ca 3d": 0.17, "Pd 4d": 0.16, "Ge 4s": 0.02, "Ge 4p": 0.38}}, "ground_state": {"method": "r²SCAN", "program": "our DFT code", "energy_above_hull_meV_per_atom": 63, "magnetic_order": "none"}, "notes_on_the_results": {"notes": ["Within 1.5 eV of the Fermi level the density of states, per eV and atom and averaged over about 0.1 eV, is highest (0.55) at −1.20 eV. Within 1.5 eV of the Fermi level it is lowest (0.26) at +0.05 eV."]}, "run_times": {"this_property": ["Our DFT code, r²SCAN single point with density of states, 2 runs (7 atoms, 600 k-points, 3,240-point k-mesh for the density of states): 42 s each on 16 vCPUs (AMD EPYC).", "Of these, the runs added for the analysis of the shells (methods run: r²SCAN) used 11 vCPU-minutes.", "Of these, the runs added for the analysis of the Fermi level (methods run: r²SCAN) used 11 vCPU-minutes.", "A calculation may also rest on runs that weren't added for it."]}}